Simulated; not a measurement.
{"formula": "MgTe2O5", "space_group": "Pbcn", "property": "point defect", "of": {"defect": "interstitial Te"}, "method": {"name": "HSE06 supercell at one k-point, with the atoms held where r²SCAN left them after a search in PBEsol, and corrected for its size", "program": "VASP 6.6.1, with our DFT code for the band gap and the permittivities, and pydefect 0.10.1 for the correction"}, "notes": ["Charges from +4 to −4 were calculated, in a supercell of 128 atoms whose images lie 12.9 Å apart. There, at one mean-value k-point, away from Γ, VASP relaxed 27 defect structures with PBEsol, and then, with r²SCAN, the best at each charge that the defect held. A relaxation stops, often at its first step in the second functional, once it is predicted to gain under 4 meV more in the first or 8 meV in the second, and that gain is counted. One that runs out of steps may have up to 50 meV left. The size correction (after Kumagai and Oba) uses a static permittivity of 8 to 21 by axis.", "The search stops at a charge of +4, though the defect has more electrons to lose. So a level may be missing where the Fermi level is low.", "Only its likeliest places were calculated, so a lower one may have been missed. Only the nearest neighbours are listed, so longer bonds may be left out.", "The remaining notes are on the crystal's structure and ground state.", "The gap in r²SCAN is typically 20 to 30% too narrow, by our tests."], "caution": "Some of these results are doubtful; see the notes after them.", "structure": {"cell": {"a": 7.291, "b": 10.697, "c": 5.988}, "sites": [["Mg", "4c", 0, 0.0574, 0.25], ["Te", "8d", 0.1347, 0.3455, 0.009], ["O", "4c", 0, 0.4372, 0.25], ["O", "8d", 0.1485, 0.066, 0.5504], ["O", "8d", 0.1897, 0.2051, 0.1832]], "relaxed_in": "r²SCAN", "starting_structure": "a measured one from the Crystallography Open Database"}, "values": {"host_band_gap_eV": 3.37, "stable_charges": [4, 2, 0, -2, -4], "further_charges_may_be_stable": true, "transition_levels": [{"charges": "+4/+2", "above_valence_band_eV": 0.54, "below_conduction_band_eV": 2.83}, {"charges": "+2/0", "above_valence_band_eV": 1.23, "below_conduction_band_eV": 2.14}, {"charges": "0/-2", "above_valence_band_eV": 2.03, "below_conduction_band_eV": 1.33}, {"charges": "-2/-4", "above_valence_band_eV": 2.57, "below_conduction_band_eV": 0.8}]}, "ground_state": {"method": "r²SCAN", "program": "our DFT code", "energy_above_hull_meV_per_atom": 10, "magnetic_order": "none"}, "notes_on_the_results": {"notes": ["VASP then ran HSE06 on nine of the defect's structures and on the perfect cell, with the atoms held. Those are the states that were stable in r²SCAN or might become so, and the hybrid hasn't tested any other charge. The valence-band top is the perfect cell's highest level, moved by r²SCAN's step from its k-point to the true top, and the gap of 3.4 eV is HSE06's by our DFT code. These values leave out spin–orbit coupling, which narrows the ground state's gap by 0.05 eV.", "As the Fermi level rises through the gap, the defect's charge goes from +4 to +2, then 0, then −2, then −4. (+4/+2) lies 0.54 eV above the valence-band top and 2.83 eV below the conduction-band bottom. It takes more than one electron at once (negative U), and there the charge +3 lies 0.81 eV higher. (+2/0) lies 1.23 eV above the valence-band top and 2.14 eV below the conduction-band bottom. It takes more than one electron at once (negative U), and there the charge +1 lies 0.67 eV higher. (0/−2) lies 2.03 eV above the valence-band top and 1.33 eV below the conduction-band bottom. It takes more than one electron at once (negative U), and there the charge −1 lies 0.22 eV higher. (−2/−4) lies 2.57 eV above the valence-band top and 0.80 eV below the conduction-band bottom. It takes more than one electron at once (negative U), and there the charge −3 lies 0.28 eV higher.", "Counting from the valence-band top, the study from r²SCAN's energies, in the same gap, has (+4/+2) at 0.36 eV; (+2/0) at 1.18 eV; (0/−2) at 1.93 eV; (−2/−4) at 2.50 eV.", "At a charge of +4, it has 4 O at 1.90 to 2.20 Å, and 2 Te atoms have moved 0.6 to 0.7 Å away from it. At a charge of +2, it has 2 O at 1.87 to 1.93 Å, and one Te atom has moved 1.5 Å away from it. At a charge of 0, it has 1 O at 2.04 Å, and one O atom has moved 1.7 Å away from it. At a charge of −2, it has 4 Te at 2.71 to 3.10 Å, 2 Mg at 2.73 to 3.09 Å and 7 O at 2.87 to 3.20 Å, and one O atom has moved 1.6 Å away from it. At a charge of −4, it has 2 Mg at 2.71 to 3.05 Å, 4 Te at 2.76 to 3.30 Å and 6 O at 2.88 to 3.21 Å, and 3 O atoms have moved 1.2 to 1.5 Å off their sites.", "At a charge of +2, HSE06 leaves a force of 0.9 eV/Å, net of any in the perfect cell, on an atom, so that state might gain up to some tenths of an eV by relaxing.", "HSE06 often makes so wide a gap too narrow, by a few tenths of an eV or, in the widest, by over 2 eV, so levels may lie further from one edge or both than is given, and one just inside the true gap may be missed."], "on_the_method": {"known_error": "This sort of defect wasn't checked systematically, but donors' levels deeper than 0.1 eV were 0.3 eV from measured ones on average, and anion vacancies' 0.5 eV."}}, "run_times": {"this_property": ["Our DFT code, r²SCAN single point (32 atoms, 24 k-points): 17 s on 4 vCPUs (AMD EPYC).", "Our DFT code, HSE06 single point with band energies (32 atoms, 24 k-points, bands at 1 k-point): 3.0 min on 16 vCPUs (AMD EPYC).", "Our DFT code, r²SCAN single point with band energies (32 atoms, 54 k-points, bands at 4 k-points): 11 s on 16 vCPUs (AMD EPYC).", "Our DFT code, r²SCAN DFPT Γ-point phonons, permittivity and Born charges with their ground state (32 atoms, 36 k-points, further k-points of its own for the field's response): 3.0 min on 16 vCPUs (Intel Xeon).", "pydefect, finite-size charge corrections, 38 runs: 2 to 4 s each on 4 vCPUs, summing to 92 s.", "Its runs, timed or not, include those on the perfect crystal, and the semilocal search for the defect's structures."]}}